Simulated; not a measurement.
{"material": "Ba₀.₅Ca₀.₅TiO₃/CaHfO₃ on SrTiO₃(001)", "family": "junctions of perovskite oxides", "design": {"substrate": "SrTiO3", "face": "001", "first": "Ba0.5Ca0.5TiO3", "second": "CaHfO3"}, "junction": "Ba₀.₅Ca₀.₅TiO₃/CaHfO₃ on SrTiO₃(001)", "structure": "perovskite", "substrate": "SrTiO₃", "face": "(001)", "method": {"program": "dft", "version": "0.2.0 for most permittivities and relaxations of superlattices", "settings": "PAW at 520 eV. Each layer is relaxed in r²SCAN as a strained bulk crystal. Its band edges are those of a dielectric-dependent hybrid, which is PBE0 with its share of exact exchange set once to the inverse of the layer's electronic permittivity in r²SCAN. r²SCAN adds the shifts from a finer k-mesh and from spin–orbit coupling. The potentials at the atoms of an r²SCAN superlattice line up the two layers, whose middles are held while the interfaces relax, and the barriers are the mean of its two interfaces'."}, "check_against_measurements": {"summary": "The barrier for holes was compared with five measured junctions (Schafranek et al., 2011; Treske et al., 2015; Baniecki et al., 2017; Kim et al., 2019; Hoffmann et al., 2026), which are too few for a verdict. Two of the five are photoemission values that their authors think 0.3 and 0.4 eV too small, and two more junctions were left out since laboratories disagree. Its mean error was 0.58 eV in a value, more than the measured values' mean size of 0.34 eV, and 0.43 eV in a change between two junctions, which beats predicting no change (0.73 eV) only through one of the five. Two barriers calculated as 1.1 eV were measured as 0.16 and 0.30 eV, and one calculated as −0.54 eV as 0.15 eV. HSE06, which hadn't been chosen beforehand, did better on the same five, with 0.37 eV in a value and 0.16 eV in a change. The barrier for electrons did worse than predicting no change, with a mean error of 1.2 eV on six junctions, whose values were derived from valence offsets and gaps, or from tunnelling fits that their authors call underestimates (Kim et al., 2017 and 2019; Cho et al., 2021). Alloys and the gaps are unchecked.", "properties": {"barrier for holes": {"bar": "missed, with too few cases, an error in a change of 0.43 eV, against a bar of 0.35 and 0.73 for predicting no change, and an error in a value of 0.58 eV, against a bar of 0.17", "least_change_taken_as_resolved": "0.75 eV"}}, "failed": {"barrier for electrons": "an error in a change of 0.83 eV, against a bar of 0.13 and 0.27 for predicting no change"}}, "warnings": "An alloy is one small ordered cell, the interfaces are undoped, and the atoms don't vibrate. Whether a layer could be grown, or would relax its strain, separate or take another structure, is untested. Each bulk layer keeps a centre of inversion, so a ferroelectric is calculated unpolarised. The superlattice's free planes can polarise. In five junctions with a titanate, barring their moves in the plane changed the r²SCAN line-up by up to 0.05 eV. Relaxed in the DFT code's r²SCAN, eleven alloys' lattice constants lay from 0.1% below to 0.8% above the interpolated ones, so an alloy's strains can be out by that much. Two B cations in equal amounts are in rock-salt order, whose gap may be far from a random alloy's. The layers share an AO plane at one interface and a BO₂ plane at the other, and the barriers are the mean of the two. Those planes leave no charge even where the cations' valences differ, so any electron gas is left out.", "definitions": "The barrier for electrons is the second layer's conduction edge less the first's, and that for holes is the first's valence edge less the second's. Of the four methods, the last is the result, and the only one that the check against measurements speaks of. The substrate only sets the lattice in the plane. Strain is positive under tension, against a lattice that in an alloy is interpolated linearly between calculated ones.", "barriers_from_the_first_layer_into_the_second_eV": {"r²SCAN": {"electrons": 2.415, "holes": 0.21}, "HSE06": {"electrons": 2.423, "holes": 0.272}, "dielectric-dependent hybrid": {"electrons": 2.683, "holes": 0.681}, "that hybrid with spin–orbit coupling": {"electrons": 2.664, "holes": 0.658}}, "calculated_alignment": "straddling (type I)", "layers": [{"material": "Ba₀.₅Ca₀.₅TiO₃", "is_an_ordered_model_of_an_alloy": true, "strains_along_the_cell_vectors_in_the_plane_percent": [-0.02, -0.02], "principal_strains_in_the_plane_percent": [-0.02, -0.02], "strain_along_the_growth_percent": 0.48, "mean_bonds_A": {"Ti–O": 1.962}, "mean_B_O_B_angles_degrees": {"in the plane": 173.9, "across the plane": 169.6}, "electronic_permittivity_r2scan": 5.84, "share_of_exact_exchange": 0.171, "orbitals_of_the_edges_r2scan": {"valence": {"O 2p": 0.991, "Ti 3d": 0.006}, "conduction": {"O 2p": 0.01, "Ti 3d": 0.99}}, "gap_eV": {"r²SCAN": 2.302, "HSE06": 3.372, "dielectric-dependent hybrid": 3.397, "that hybrid with spin–orbit coupling": 3.39}, "structure_before_relaxing_A": {"symbols": ["O", "O", "O", "O", "O", "O", "O", "O", "O", "O", "O", "O", "Ti", "Ti", "Ti", "Ti", "Ba", "Ca", "Ba", "Ca"], "cell": [[5.524, 0.0, 0.0], [0.0, 5.524, 0.0], [0.0, 0.0, 7.813849]], "positions": [[1.2429, 1.5191, -0.195359], [4.0049, 1.2429, 0.195359], [1.5191, 4.2811, -0.195359], [4.2811, 4.0049, 0.195359], [0.276181, 0.0, 1.953462], [2.485819, 2.762, 1.953462], [1.2429, 1.5191, 4.102284], [4.0049, 1.2429, 3.711565], [1.5191, 4.2811, 4.102284], [4.2811, 4.0049, 3.711565], [-0.276181, 0.0, 5.860386], [3.038181, 2.762, 5.860386], [0.0, 0.0, 0.0], [2.762, 2.762, 0.0], [0.0, 0.0, 3.906924], [2.762, 2.762, 3.906924], [2.762, 0.0, 1.953462], [0.0, 2.762, 1.953462], [2.762, 0.0, 5.860386], [0.0, 2.762, 5.860386]]}, "structure_after_relaxing_A": {"symbols": ["O", "O", "O", "O", "O", "O", "O", "O", "O", "O", "O", "O", "Ti", "Ti", "Ti", "Ti", "Ba", "Ca", "Ba", "Ca"], "cell": [[5.524, 0.0, 0.0], [0.0, 5.524, 0.0], [0.0, 0.0, 7.850358]], "positions": [[1.301508, 1.460501, 7.692224], [4.133908, 1.371909, 0.000315], [1.390092, 4.152091, 7.850043], [4.222492, 4.063499, 0.158134], [0.080587, 0.159489, 1.96259], [2.601993, 2.68169, 1.96259], [1.301508, 1.460501, 4.083313], [4.133908, 1.371909, 3.924864], [1.390092, 4.152091, 3.925494], [4.222492, 4.063499, 3.767045], [5.443413, -0.159489, 5.887769], [2.922007, 2.84231, 5.887769], [0.0, 0.0, 0.0], [2.762, 2.762, 0.0], [0.0, 0.0, 3.925179], [2.762, 2.762, 3.925179], [2.775679, -0.013759, 1.96259], [0.046606, 2.715303, 1.96259], [2.748321, 0.013759, 5.887769], [-0.046606, 2.808697, 5.887769]]}}, {"material": "CaHfO₃", "is_an_ordered_model_of_an_alloy": false, "strains_along_the_cell_vectors_in_the_plane_percent": [-2.07, -2.07], "principal_strains_in_the_plane_percent": [-2.07, -2.07], "strain_along_the_growth_percent": 1.29, "mean_bonds_A": {"Hf–O": 2.067}, "mean_B_O_B_angles_degrees": {"in the plane": 144.8, "across the plane": 147.7}, "electronic_permittivity_r2scan": 4.1, "share_of_exact_exchange": 0.244, "orbitals_of_the_edges_r2scan": {"valence": {"O 2p": 0.979, "Hf 5p": 0.008, "Hf 4f": 0.01}, "conduction": {"O 2p": 0.039, "Hf 5d": 0.961}}, "gap_eV": {"r²SCAN": 4.928, "HSE06": 6.066, "dielectric-dependent hybrid": 6.76, "that hybrid with spin–orbit coupling": 6.712}, "structure_before_relaxing_A": {"symbols": ["O", "O", "O", "O", "O", "O", "O", "O", "O", "O", "O", "O", "Hf", "Hf", "Hf", "Hf", "Ca", "Ca", "Ca", "Ca"], "cell": [[5.524, 0.0, 0.0], [0.0, 5.524, 0.0], [0.0, 0.0, 8.077948]], "positions": [[1.2429, 1.5191, -0.201963], [4.0049, 1.2429, 0.201963], [1.5191, 4.2811, -0.201963], [4.2811, 4.0049, 0.201963], [0.27618, 0.0, 2.019487], [2.48582, 2.762, 2.019487], [1.2429, 1.5191, 4.240937], [4.0049, 1.2429, 3.837011], [1.5191, 4.2811, 4.240937], [4.2811, 4.0049, 3.837011], [-0.27618, 0.0, 6.058461], [3.03818, 2.762, 6.058461], [0.0, 0.0, 0.0], [2.762, 2.762, 0.0], [0.0, 0.0, 4.038974], [2.762, 2.762, 4.038974], [2.762, 0.0, 2.019487], [0.0, 2.762, 2.019487], [2.762, 0.0, 6.058461], [0.0, 2.762, 6.058461]]}, "structure_after_relaxing_A": {"symbols": ["O", "O", "O", "O", "O", "O", "O", "O", "O", "O", "O", "O", "Hf", "Hf", "Hf", "Hf", "Ca", "Ca", "Ca", "Ca"], "cell": [[5.524, 0.0, 0.0], [0.0, 5.524, 0.0], [0.0, 0.0, 8.079605]], "positions": [[1.069618, 1.689162, 7.64146], [3.831618, 1.072838, 0.438145], [1.692382, 4.451162, 7.64146], [4.454382, 3.834838, 0.438145], [0.550445, 0.196081, 2.019901], [2.211555, 2.958081, 2.019901], [1.069618, 1.689162, 4.477948], [3.831618, 1.072838, 3.601658], [1.692382, 4.451162, 4.477948], [4.454382, 3.834838, 3.601658], [4.973555, -0.196081, 6.059704], [3.312445, 2.565919, 6.059704], [-0.0, -0.0, -0.0], [2.762, 2.762, -0.0], [0.0, -0.0, 4.039803], [2.762, 2.762, 4.039803], [2.818303, -0.25566, 2.019901], [-0.056303, 2.50634, 2.019901], [2.705697, 0.25566, 6.059704], [0.056303, 3.01766, 6.059704]]}}], "superlattice": {"thicknesses_A": {"Ba₀.₅Ca₀.₅TiO₃": 21.6, "CaHfO₃": 26.3}, "atoms_held": [1, 3, 6, 8, 11, 14, 17, 20, 23, 26, 29, 31, 34, 36, 39, 42, 45, 48, 51, 53, 56, 59, 63, 66, 70, 73, 76, 79, 82, 85, 89, 92, 95, 98, 102, 105, 108, 111, 115, 118], "structure_before_relaxing_A": {"symbols": ["O", "O", "O", "O", "O", "O", "O", "O", "O", "O", "O", "O", "O", "O", "O", "O", "O", "O", "O", "O", "O", "O", "O", "O", "O", "O", "O", "O", "O", "O", "O", "O", "O", "Ti", "Ti", "Ti", "Ti", "Ti", "Ti", "Ti", "Ti", "Ti", "Ti", "Ti", "Ba", "Ba", "Ba", "Ca", "Ca", "Ca", "Ba", "Ba", "Ca", "Ca", "Ca", "O", "O", "O", "O", "O", "O", "O", "O", "O", "O", "O", "O", "O", "O", "O", "O", "O", "O", "O", "O", "O", "O", "O", "O", "O", "O", "O", "O", "O", "O", "O", "O", "O", "O", "O", "O", "O", "O", "O", "Hf", "Hf", "Hf", "Hf", "Hf", "Hf", "Hf", "Hf", "Hf", "Hf", "Hf", "Hf", "Hf", "Ca", "Ca", "Ca", "Ca", "Ca", "Ca", "Ca", "Ca", "Ca", "Ca", "Ca", "Ca", "Ca"], "cell": [[5.524, 0.0, 0.0], [0.0, 5.524, 0.0], [0.0, 0.0, 47.847201]], "positions": [[1.301508, 1.460501, 47.689067], [1.301508, 1.460501, 7.692224], [1.301508, 1.460501, 15.542582], [4.133908, 1.371909, 7.850673], [4.133908, 1.371909, 15.701031], [1.390092, 4.152091, 47.846886], [1.390092, 4.152091, 7.850043], [1.390092, 4.152091, 15.700401], [4.222492, 4.063499, 8.008492], [4.222492, 4.063499, 15.85885], [0.080587, 0.159489, 1.96259], [0.080587, 0.159489, 9.812948], [0.080587, 0.159489, 17.663306], [2.601993, 2.68169, 1.96259], [2.601993, 2.68169, 9.812948], [2.601993, 2.68169, 17.663306], [1.301508, 1.460501, 4.083313], [1.301508, 1.460501, 11.933671], [1.301508, 1.460501, 19.784029], [4.133908, 1.371909, 3.924864], [4.133908, 1.371909, 11.775222], [4.133908, 1.371909, 19.62558], [1.390092, 4.152091, 3.925494], [1.390092, 4.152091, 11.775852], [1.390092, 4.152091, 19.62621], [4.222492, 4.063499, 3.767045], [4.222492, 4.063499, 11.617403], [4.222492, 4.063499, 19.467761], [5.443413, 5.364511, 5.887769], [5.443413, 5.364511, 13.738127], [2.922007, 2.84231, 5.887769], [2.922007, 2.84231, 13.738127], [2.922007, 2.84231, 21.588485], [0.0, 0.0, -0.0], [0.0, 0.0, 7.850358], [0.0, 0.0, 15.700716], [2.762, 2.762, 7.850358], [2.762, 2.762, 15.700716], [0.0, 0.0, 3.925179], [0.0, 0.0, 11.775537], [0.0, 0.0, 19.625895], [2.762, 2.762, 3.925179], [2.762, 2.762, 11.775537], [2.762, 2.762, 19.625895], [2.775679, 5.510241, 1.96259], [2.775679, 5.510241, 9.812948], [2.775679, 5.510241, 17.663306], [0.046606, 2.715303, 1.96259], [0.046606, 2.715303, 9.812948], [0.046606, 2.715303, 17.663306], [2.748321, 0.013759, 5.887769], [2.748321, 0.013759, 13.738127], [5.477394, 2.808697, 5.887769], [5.477394, 2.808697, 13.738127], [5.477394, 2.808697, 21.588485], [1.069618, 1.689162, 23.170241], [1.069618, 1.689162, 31.249846], [1.069618, 1.689162, 39.329451], [3.831618, 1.072838, 24.046531], [3.831618, 1.072838, 32.126136], [3.831618, 1.072838, 40.205741], [3.831618, 1.072838, 0.438145], [1.692382, 4.451162, 23.170241], [1.692382, 4.451162, 31.249846], [1.692382, 4.451162, 39.329451], [4.454382, 3.834838, 24.046531], [4.454382, 3.834838, 32.126136], [4.454382, 3.834838, 40.205741], [4.454382, 3.834838, 0.438145], [0.550445, 0.196081, 25.628287], [0.550445, 0.196081, 33.707892], [0.550445, 0.196081, 41.787497], [2.211555, 2.958081, 25.628287], [2.211555, 2.958081, 33.707892], [2.211555, 2.958081, 41.787497], [1.069618, 1.689162, 28.086334], [1.069618, 1.689162, 36.165939], [1.069618, 1.689162, 44.245544], [3.831618, 1.072838, 27.210044], [3.831618, 1.072838, 35.289649], [3.831618, 1.072838, 43.369254], [1.692382, 4.451162, 28.086334], [1.692382, 4.451162, 36.165939], [1.692382, 4.451162, 44.245544], [4.454382, 3.834838, 27.210044], [4.454382, 3.834838, 35.289649], [4.454382, 3.834838, 43.369254], [4.973555, 5.327919, 21.588485], [4.973555, 5.327919, 29.66809], [4.973555, 5.327919, 37.747695], [4.973555, 5.327919, 45.8273], [3.312445, 2.565919, 29.66809], [3.312445, 2.565919, 37.747695], [3.312445, 2.565919, 45.8273], [0.0, 0.0, 23.608386], [0.0, 0.0, 31.687991], [0.0, 0.0, 39.767596], [2.762, 2.762, 23.608386], [2.762, 2.762, 31.687991], [2.762, 2.762, 39.767596], [2.762, 2.762, -0.0], [0.0, 0.0, 27.648189], [0.0, 0.0, 35.727794], [0.0, 0.0, 43.807399], [2.762, 2.762, 27.648189], [2.762, 2.762, 35.727794], [2.762, 2.762, 43.807399], [2.818303, 5.26834, 25.628287], [2.818303, 5.26834, 33.707892], [2.818303, 5.26834, 41.787497], [5.467697, 2.50634, 25.628287], [5.467697, 2.50634, 33.707892], [5.467697, 2.50634, 41.787497], [2.705697, 0.25566, 21.588485], [2.705697, 0.25566, 29.66809], [2.705697, 0.25566, 37.747695], [2.705697, 0.25566, 45.8273], [0.056303, 3.01766, 29.66809], [0.056303, 3.01766, 37.747695], [0.056303, 3.01766, 45.8273]]}, "structure_after_relaxing_A": {"symbols": ["O", "O", "O", "O", "O", "O", "O", "O", "O", "O", "O", "O", "O", "O", "O", "O", "O", "O", "O", "O", "O", "O", "O", "O", "O", "O", "O", "O", "O", "O", "O", "O", "O", "Ti", "Ti", "Ti", "Ti", "Ti", "Ti", "Ti", "Ti", "Ti", "Ti", "Ti", "Ba", "Ba", "Ba", "Ca", "Ca", "Ca", "Ba", "Ba", "Ca", "Ca", "Ca", "O", "O", "O", "O", "O", "O", "O", "O", "O", "O", "O", "O", "O", "O", "O", "O", "O", "O", "O", "O", "O", "O", "O", "O", "O", "O", "O", "O", "O", "O", "O", "O", "O", "O", "O", "O", "O", "O", "O", "Hf", "Hf", "Hf", "Hf", "Hf", "Hf", "Hf", "Hf", "Hf", "Hf", "Hf", "Hf", "Hf", "Ca", "Ca", "Ca", "Ca", "Ca", "Ca", "Ca", "Ca", "Ca", "Ca", "Ca", "Ca", "Ca"], "cell": [[5.524, 0.0, 0.0], [0.0, 5.524, 0.0], [0.0, 0.0, 47.847201]], "positions": [[1.19604, 1.498249, 47.469998], [1.301508, 1.460501, 7.692224], [1.29616, 1.462515, 15.534552], [4.133908, 1.371909, 7.850673], [4.136521, 1.396244, 15.755968], [1.615862, 4.3774, 47.433819], [1.390092, 4.152091, 7.850043], [1.36639, 4.141168, 15.675652], [4.222492, 4.063499, 8.008492], [4.200142, 4.077591, 15.868239], [0.146692, 0.181756, 1.980184], [0.080587, 0.159489, 9.812948], [0.141384, 0.116847, 17.667559], [2.461838, 2.694814, 1.980065], [2.601993, 2.68169, 9.812948], [2.505493, 2.699595, 17.686429], [1.269335, 1.474786, 4.13721], [1.301508, 1.460501, 11.933671], [1.285177, 1.451655, 19.914739], [4.099491, 1.385044, 3.875098], [4.133908, 1.371909, 11.775222], [4.065347, 1.200331, 19.561189], [1.353208, 4.149248, 3.967321], [1.390092, 4.152091, 11.775852], [1.622135, 4.24924, 19.92132], [4.18666, 4.07121, 3.757219], [4.222492, 4.063499, 11.617403], [4.41266, 3.86619, 19.33601], [5.422033, 5.370938, 5.904421], [5.443413, 5.364511, 13.738127], [2.930128, 2.83862, 5.894498], [2.922007, 2.84231, 13.738127], [3.23198, 2.670506, 21.555598], [-0.02527, 0.008234, -0.14151], [0.0, 0.0, 7.850358], [0.006345, -0.039933, 15.723388], [2.762, 2.762, 7.850358], [2.74911, 2.733341, 15.716839], [0.02292, -0.03535, 3.889725], [0.0, 0.0, 11.775537], [-0.004943, 0.085439, 19.689401], [2.764888, 2.727623, 3.94662], [2.762, 2.762, 11.775537], [2.860642, 2.853038, 19.675569], [2.775367, 5.476163, 1.966036], [2.775679, 5.510241, 9.812948], [2.776353, 5.495315, 17.68339], [0.041516, 2.665076, 2.184025], [0.046606, 2.715303, 9.812948], [0.038781, 2.690332, 17.51671], [2.750142, 0.009105, 5.889793], [2.748321, 0.013759, 13.738127], [5.489513, 2.813154, 5.963813], [5.477394, 2.808697, 13.738127], [5.580942, 2.94572, 21.386972], [1.043888, 1.75728, 23.130876], [1.069618, 1.689162, 31.249846], [1.07726, 1.685128, 39.314934], [3.868365, 1.116358, 23.973355], [3.831618, 1.072838, 32.126136], [3.844238, 1.082979, 40.21372], [3.992546, 1.077307, 0.014951], [1.789327, 4.550695, 23.213865], [1.692382, 4.451162, 31.249846], [1.690155, 4.44798, 39.318092], [4.450884, 3.884536, 24.040825], [4.454382, 3.834838, 32.126136], [4.452116, 3.843186, 40.203777], [4.550759, 3.846974, 0.308015], [0.569967, 0.22041, 25.61197], [0.550445, 0.196081, 33.707892], [0.571118, 0.209496, 41.781148], [2.210623, 2.964158, 25.612874], [2.211555, 2.958081, 33.707892], [2.199058, 2.95755, 41.770008], [1.08427, 1.690518, 28.087977], [1.069618, 1.689162, 36.165939], [1.063113, 1.71525, 44.262232], [3.847202, 1.091796, 27.176443], [3.831618, 1.072838, 35.289649], [3.861696, 1.093892, 43.378572], [1.689795, 4.451576, 28.084701], [1.692382, 4.451162, 36.165939], [1.747807, 4.499026, 44.19127], [4.456159, 3.851268, 27.190629], [4.454382, 3.834838, 35.289649], [4.445327, 3.869993, 43.328907], [5.114258, 5.303896, 21.54963], [4.975995, 5.335571, 29.659457], [4.973555, 5.327919, 37.747695], [5.071884, 5.297056, 45.83939], [3.316512, 2.57015, 29.661139], [3.312445, 2.565919, 37.747695], [3.295279, 2.642486, 45.775575], [0.051212, 0.004973, 23.601115], [0.0, 0.0, 31.687991], [0.006026, 0.002408, 39.762519], [2.747745, 2.786514, 23.60306], [2.762, 2.762, 31.687991], [2.762697, 2.763984, 39.760947], [2.828603, 2.791948, -0.076468], [0.007633, 0.011627, 27.637574], [0.0, 0.0, 35.727794], [0.035474, -0.006113, 43.784909], [2.767916, 2.772609, 27.638175], [2.762, 2.762, 35.727794], [2.756791, 2.768254, 43.774118], [2.850523, 5.286363, 25.570538], [2.818303, 5.26834, 33.707892], [2.842882, 5.269072, 41.801142], [5.457404, 2.521392, 25.597331], [5.467697, 2.50634, 33.707892], [5.457428, 2.507084, 41.781753], [2.767973, 0.245904, 21.509543], [2.703813, 0.259229, 29.663344], [2.705697, 0.25566, 37.747695], [2.738166, 0.242471, 45.843582], [0.063004, 3.022619, 29.661218], [0.056303, 3.01766, 37.747695], [0.070484, 2.961261, 45.942848]]}}, "run_times": ["r²SCAN relaxation of a strained layer in the DFT code, 4 runs (20 atoms): 33 to 90 s each on 16 vCPUs (AMD EPYC, Intel Xeon).", "r²SCAN bands and permittivity of a strained layer in the DFT code, 2 runs (20 atoms): 65 to 137 s each on 16 vCPUs (AMD EPYC).", "r²SCAN, HSE06, dielectric-dependent hybrid and spin–orbit levels of a strained layer in the DFT code, 2 runs (20 atoms): 123 to 189 s each on 16 vCPUs (AMD EPYC).", "r²SCAN relaxation of the superlattice (120 atoms): 268 s on 16 vCPUs (AMD EPYC)."]}